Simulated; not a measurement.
{"molecule": "CF2ClCF2Cl", "what": "The cross section and rate for the ionisation of 1,2-dichlorotetrafluoroethane by electrons, with its polarisability, in the gas", "formula": "C2Cl2F4", "smiles": "ClC(F)(F)C(F)(F)Cl", "about": "Each species is calculated as one molecule in vacuum, in its lowest form found. Molecules are chosen to fill series, and some have never been made.", "series": ["The ions of the ethanes XCF2CF2X, in the gas"], "method": {"structure": "The lowest form found of the neutral, a singlet, from starts that the learned potential OrbMol-v2 proposed. It was relaxed in ωB97X-D3(BJ), in PySCF.", "cross_section": "The binary-encounter-Bethe (BEB) model of Kim and Rudd (Phys. Rev. A 50, 3954), a formula with no fitted constant, on the binding and kinetic energies of Hartree–Fock orbitals from PySCF 2.15.1. Those are in def2-TZVP. The level with the largest share (93%) of the orbital that ωB97X-D3(BJ)'s ion lacks is moved to ωB97M-V's vertical ionisation energy, as is any that lies above that, and the others keep Hartree–Fock's energies, which are often too deep. The rates depend strongly on those levels, so they're rougher than the peak. It's the total over all the ions that a collision gives, but leaves out excitation followed by autoionisation. Orbitals of like energies are listed together. Atoms beyond Ne have that basis uncontracted, and SBKJC core potentials, after Huo and Kim (Chem. Phys. Lett. 319, 576). Ionisation from those cores is left out.", "on_G₀W₀'s_levels": "The same sum, on ωB97X-D3(BJ)'s orbitals in that basis, with their binding energies from PySCF's G₀W₀ (density-fitted, by analytic continuation), and with no level moved. Each estimates a band of the photoelectron spectrum, without spin–orbit coupling, though beyond about 20 eV a real band often breaks up into satellites. Levels that DFT puts deeper than 40 eV only keep DFT's energies, and are marked so. A level's make-up is Löwdin's, in the free atoms' orbitals.", "dipole_and_polarisability": "ωB97M-V without its VV10 term, in PySCF, with all electrons in x2c-TZVPPall and diffuse functions. The polarisability is the electronic part alone, from the dipole in small static fields."}, "checks_against_measurements": ["On 13 measured peak cross sections of main-group molecules (etchants, CO2 and halides of Si, Ga, Ge and Sn), BEB on Hartree–Fock's levels is off by a mean of 1.54 Å² (20.6%), and it misses the limits that were set beforehand (20% in values, 50% in their differences, and 85% of those with the right sign). Its mean signed error is -9.8%, and its largest is 3.71 Å². Its differences between related molecules are 38% off, and 10 of the 11 that are clearly not zero have the right sign. On those 13, BEB on G₀W₀'s levels is off by 22.7%, and misses the limits too. On 7 more (alcohols, oxides of nitrogen and C2H2), which are too few to judge, the two are off by 12.5% and 20.6%, or 16.1% and 19.5% with a rough value for SiMe4.", "The rates, and the cross sections away from the peak, aren't checked.", "On 240 measured photoelectron bands up to 20 eV, of 50 small closed-shell molecules with no metal (matched in order), G₀W₀ is off by a mean of 0.24 eV (1.6%) and at most 1.0 eV, which passes the limit of 3% that was set beforehand. On 58 measured first bands of closed shells, many with heavy atoms, G₀W₀ is off by a mean of 0.15 eV (1.3%) and at most 0.5 eV, which passes the limit of 3% that was set beforehand. Radicals' aren't checked.", "On 16 measured polarisabilities (of hydrides, halides, three metallocenes and OsO4), ωB97M-V is off by a mean of 0.31 Å³ (3.6%), which passes the limit of 6% that was set beforehand, as do its trends. Its mean signed error is -2.2%, and its largest is 0.93 Å³. Its differences between related molecules are 11% off, and 23 of the 23 that are clearly not zero have the right sign."], "vertical_ionisation_energy_eV": {"ωB97M-V": 12.36, "PBE0-D3(BJ)": 11.93, "r²SCAN-D4": 11.63, "B2GP-PLYP-D3(BJ)": 12.26, "CCSD(T)": 12.5}, "Hartree–Fock_orbitals_[binding_eV,kinetic_eV,electrons]": [[13.3, 28.9, 2, "moved to the ionisation energy"], [13.8, 28.3, 4], [14.1, 25.1, 2], [15.1, 56.0, 2], [17.0, 57.1, 2], [18.0, 71.3, 2], [18.7, 92.7, 4], [19.7, 86.9, 4], [20.3, 84.8, 2], [21.5, 68.8, 2], [22.0, 59.0, 2], [22.0, 78.7, 2], [23.0, 75.0, 2], [23.6, 66.0, 2], [25.3, 75.9, 2], [28.0, 48.5, 2], [32.2, 20.6, 2], [32.7, 33.0, 2], [45.3, 105.2, 4], [47.1, 94.2, 4], [313.5, 436.4, 4], [717.5, 1013.4, 8]], "BEB_cross_section_Å²": {"15 eV": 0.442, "20 eV": 2.1, "30 eV": 5.65, "50 eV": 9.61, "70 eV": 11.1, "100 eV": 11.6, "200 eV": 10.2, "500 eV": 6.5, "1000 eV": 4.08}, "its_peak": {"eV": 100, "Å²": 11.6}, "BEB_rate_coefficient_for_Maxwellian_electrons_m³_per_s": {"kT = 2 eV": {"value": 6.4e-17, "with_the_methods'_highest_and_lowest_ionisation_energies": [6.2e-17, 7.9e-17]}, "kT = 3 eV": {"value": 8.2e-16, "with_the_methods'_highest_and_lowest_ionisation_energies": [8e-16, 9.3e-16]}, "kT = 5 eV": {"value": 7.7e-15, "with_the_methods'_highest_and_lowest_ionisation_energies": [7.7e-15, 8.3e-15]}, "kT = 10 eV": {"value": 5.5e-14, "with_the_methods'_highest_and_lowest_ionisation_energies": [5.4e-14, 5.7e-14]}}, "on_G₀W₀'s_levels": {"G₀W₀_levels_[binding_eV,kinetic_eV,electrons,make-up]": [[12.6, 30.2, 2, "92% Cl 3p"], [12.9, 34.0, 2, "89% Cl 3p"], [13.1, 29.9, 2, "92% Cl 3p"], [13.3, 25.9, 2, "95% Cl 3p"], [13.8, 68.5, 2, "52% F 2p, 28% Cl 3p"], [15.5, 68.5, 2, "61% F 2p, 30% Cl 3p"], [16.0, 96.1, 2, "99% F 2p"], [16.2, 72.1, 2, "69% F 2p, 21% Cl 3p"], [16.4, 90.2, 2, "96% F 2p"], [17.0, 85.8, 4, "96% F 2p"], [17.6, 84.6, 2, "95% F 2p"], [19.0, 60.1, 2, "58% F 2p"], [19.7, 48.3, 2, "38% F 2p, 23% Cl 3p"], [20.0, 80.9, 2, "77% F 2p"], [20.9, 76.8, 2, "71% F 2p"], [21.1, 64.1, 2, "58% F 2p, 33% C 2p"], [22.7, 78.8, 2, "60% F 2p"], [24.6, 50.9, 2, "28% Cl 3s, 24% C 2p"], [27.3, 20.8, 2, "63% Cl 3s, 24% C 2p"], [27.7, 33.1, 2, "54% Cl 3s"], [39.0, 105.6, 4, "82% F 2s"], [41.0, 92.5, 4, "70% F 2s"], [286.8, 435.9, 4, "100% C 1s", "DFT's"], [675.5, 1012.8, 8, "100% F 1s", "DFT's"]], "BEB_cross_section_Å²": {"15 eV": 0.644, "20 eV": 2.78, "30 eV": 7.03, "50 eV": 11.5, "70 eV": 13.0, "100 eV": 13.5, "200 eV": 11.7, "500 eV": 7.37, "1000 eV": 4.61}, "its_peak": {"eV": 96, "Å²": 13.5}, "BEB_rate_coefficient_for_Maxwellian_electrons_m³_per_s": {"kT = 2 eV": 8.6e-17, "kT = 3 eV": 1.1e-15, "kT = 5 eV": 1e-14, "kT = 10 eV": 6.8e-14}, "agreement": "Its first level, at 12.60 eV, is 2% above ωB97M-V's vertical ionisation energy without its spin–orbit shift. Its peak is 16% above that on Hartree–Fock's levels, and its rate at kT = 3 eV is 33% above theirs."}, "in_ωB97M-V": {"dipole_moment_D": 0.0, "mean_polarisability_Å³": 8.64}, "atoms_in_ωB97X-D3(BJ)_Å": "Cl 0.000 0.000 0.000; C 0.389 -0.057 1.709; F 0.090 -1.264 2.201; F -0.326 0.861 2.366; C 1.905 0.223 1.932; F 2.621 -0.695 1.274; F 2.204 1.430 1.441; Cl 2.295 0.165 3.641", "run_times": ["ωB97X-D3(BJ) relaxations of a neutral species, with its vibrations, and its single points in four functionals and with spin–orbit coupling, and its ions at that structure, its Hartree–Fock orbitals and its dipole in small fields, in PySCF (8 atoms): 661 s on 8 vCPUs (AMD EPYC).", "ωB97X-D3(BJ) single points of a neutral and its cation, with the neutral's Hartree–Fock orbitals and G0W0 levels, in PySCF (8 atoms): 114 s on 4 vCPUs (AMD EPYC)."]}